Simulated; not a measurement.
{"formula": "GaAl3O6", "space_group": "R-3", "property": "point defect", "of": {"defect": "Al on Ga's site"}, "method": {"name": "HSE06 supercell at one k-point, with the atoms held where r²SCAN left them after a search in PBEsol, and corrected for its size", "program": "VASP 6.6.1, with our DFT code for the band gap and the permittivities, and pydefect 0.10.1 for the correction", "known_error": "This sort of defect wasn't checked systematically, but donors' levels deeper than 0.1 eV were 0.3 eV from measured ones on average, and anion vacancies' 0.5 eV."}, "notes": ["Charges from +2 to −2 were calculated, in a supercell of 80 atoms whose images lie 9.6 Å apart. There, at one mean-value k-point, away from Γ, VASP relaxed 15 defect structures with PBEsol, and then, with r²SCAN, the best at each charge that the defect held. A relaxation stops, often at its first step in the second functional, once it is predicted to gain under 4 meV more in the first or 8 meV in the second, and that gain is counted. One that runs out of steps may have up to 50 meV left. The size correction (after Kumagai and Oba) uses a static permittivity of 10.0 to 12.8 by axis.", "An electron that might trap itself beside it wasn't sought.", "The remaining notes are on the crystal's structure and ground state.", "The gap in r²SCAN is typically 20 to 30% too narrow, by our tests."], "caution": "Some of these results are doubtful; see the notes after them.", "values": {"stable_charges": null, "transition_levels": null}, "structure": {"cell": {"a": 4.816, "c": 26.233}, "sites": [["Ga", "6c", 0, 0, 0.0722], ["Al", "6c", 0, 0, 0.1751], ["Al", "6c", 0, 0, 0.3246], ["Al", "6c", 0, 0, 0.4272], ["O", "18f", 0.0011, 0.3114, 0.1259], ["O", "18f", 0.0115, 0.7051, 0.3746]], "relaxed_in": "r²SCAN", "starting_structure": "an ordered model of a disordered alloy, made by putting other elements into a structure from the Materials Project or the Crystallography Open Database and relaxing it with the learned potential PET-OMat"}, "ground_state": {"method": "r²SCAN", "program": "our DFT code", "energy_above_hull_meV_per_atom": 13, "magnetic_order": "none"}, "notes_on_the_results": {"notes": ["VASP then ran HSE06 on three of the defect's structures and on the perfect cell, with the atoms held. Those are the states that were stable in r²SCAN or might become so, and the hybrid hasn't tested any other charge. The valence-band top is the perfect cell's highest level, moved by r²SCAN's step from its k-point to the true top, and the gap of 6.9 eV is HSE06's by our DFT code.", "Its levels in HSE06 aren't settled, since the study in r²SCAN, with self-interaction taken out, traps a hole on it, and the hybrid binds it less than that study does, and by under 0.6 eV if at all, on a structure from that study.", "Counting from the valence-band top, the study from r²SCAN's energies, in the same gap, has (+1/0) at 0.84 eV. That study's energy at a charge of +1 isn't plain r²SCAN's, whose self-interaction tends to spread a carrier. The trapped hole's energy is taken from its orbital, as calculated in the same structure without that carrier. Not all of that study's levels are settled.", "These further numbers aren't settled. By HSE06's own states, at +1, 0 and −2, (+1/0) lies 0.12 eV above the valence-band top."]}, "run_times": {"this_property": ["Our DFT code, r²SCAN single point (20 atoms, 50 k-points): 4 s on 4 vCPUs (AMD EPYC 9R45).", "Our DFT code, HSE06 single point with band energies (20 atoms, 32 k-points, bands at 1 k-point): 32 s on 16 vCPUs (AMD EPYC).", "Our DFT code, r²SCAN single point with band energies (20 atoms, 108 k-points, bands at 4 k-points): 10 s on 4 vCPUs (AMD EPYC).", "Our DFT code, r²SCAN DFPT Γ-point phonons, permittivity and Born charges with their ground state (20 atoms, 50 k-points, 50-point k-mesh for the density and further k-points of its own for the field's response): 23 s on 16 vCPUs (AMD EPYC).", "pydefect, finite-size charge corrections, 23 runs: 2 to 3 s each on 4 vCPUs, summing to 50 s.", "Its runs, timed or not, include those on the perfect crystal, and the semilocal search for the defect's structures."]}}